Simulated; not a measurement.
{"material": "amorphous SiO₂/largely crystalline HfO₂ with an oxide layer of 50% In and 50% Li", "family": "dipole layers between amorphous silica and largely crystalline hafnia", "design": {"dopant": "Li", "codopant": "In", "share": 50}, "added_cations_1e14_per_cm2": {"In": 3.63, "Li": 3.63}, "method": "Learned potentials made this structure. NEP89 quenched the two films, and PET-MAD relaxed them, and then, with every mass set to 25 u, melted the middle of the stack at 5000 K, held it at 3200 K for 4.5 ps, cooled it to 1400 K in 9 ps and then to 100 K, and relaxed it. r²SCAN at 500 eV (PAW, Γ point, dipole correction) then relaxed it for up to 12 steps, towards 0.12 eV/Å. Atoms tagged 0 stayed where the potentials put them, and those tagged 2 moved as one body. The undoped stacks' and crystalline oxides' values were calculated beforehand in the DFT code, with the same PAW files. A threshold shift is the vacuum step of a blank, which is the same stack with a layer of HfO₂, less this stack's.", "check_against_measurements": "This method missed its check: for six elements, differences between mean shifts were 0.32 V off, where 0.25 was allowed and predicting no change gives 0.44. That supports a large change's direction, and not its size. The other quantities are unchecked. No measured shift was compared for In. No measured shift was compared for Li.", "limits": "There is no silicon channel, gate metal or fixed charge, and the layer was put at the interface by hand. The potentials have no explicit long-range electrostatics. PET-MAD's energies favour large dipoles more than r²SCAN's do, so it probably exaggerates differences between layers. The slab's free faces can set its gap. The melt's height is fixed by an assumed volume for each oxide, which the added thickness mostly repeats.", "note": "This is one small glass. Its step scatters from glass to glass by 0.6 to 1.2 V, depending on the layer, so only the mean of many is a prediction. A state's shares are as the DFT code divides it among the atoms, and another division would give other shares.", "zero_of_the_shifts": "The blank only adds HfO₂ to HfO₂, which should shift nothing, yet its vacuum step lies 0.26 ± 0.05 V from that of the stack with no layer, for an unknown cause. So the zero of these shifts is unsure by about that much, and those from the blank were mostly more negative than the measured ones.", "threshold_shift_of_all_cells_V": {"mean": -0.662, "standard_error": 0.074, "cells": 127, "mean_from_the_stack_with_no_layer": -0.394}, "r2SCAN": {"vacuum_step_hafnia_less_silica_eV": -1.319, "slab_gap_eV": 2.201, "highest_filled_state_shares": {"O": 0.94, "Si": 0.04, "Hf": 0.0, "In": 0.0, "Li": 0.02}, "lowest_empty_state_shares": {"O": 0.5, "Si": 0.03, "Hf": 0.04, "In": 0.4, "Li": 0.02}, "threshold_shift_V": -0.304, "largest_force_left_eV_per_angstrom": 0.073, "dopants": {"In": {"effective_coordination_number": 4.1, "oxygen_bond_angstrom": 2.108, "share_of_its_oxygens_on_Si": 0.4, "share_of_its_oxygens_on_Hf": 0.53}, "Li": {"effective_coordination_number": 2.79, "oxygen_bond_angstrom": 1.985, "share_of_its_oxygens_on_Si": 1.0, "share_of_its_oxygens_on_Hf": 0.22}}, "Si_O_Si_bridges": 41, "oxygens_on_one_Si": 14, "O_O_bonds": 0}, "structure_from_the_learned_potentials": {"cell_angstrom": [10.5, 10.5, 28.0], "elements": "O Si O Si O O O Si Si Si Si O O O O O O O Si O O O O O O O O Si Si O O O Si Si Si Si O O O O O Si O Si Si O O Si O O O Si Si Si O O Si O O O O O O O O O O Si Si O O Si O O O O Hf O Hf O Hf O O O O O O O Hf O O O O Hf O Hf Hf Hf Hf Hf O O O O O O O O Hf Hf O O O O O O O O Hf Hf O O Hf O Hf O O Hf O Hf O Hf O O Hf O Hf O Hf Hf O Hf O O O O O In Li In O In In Li O Li O O O Li", "tags": "1110001101110111100011001101110100101100111100011110000000010000010000011221121111111212211212212211222212111121112221121222222221121121221211221111111111111111", "positions_angstrom": [[9.365, 5.058, 13.04], [1.433, 1.529, 11.882], [6.262, 2.454, 9.892], [8.991, 2.382, 6.328], [5.299, 9.043, 7.227], [9.316, 6.219, 5.242], [0.423, 0.289, 11.516], [8.252, 8.049, 13.03], [4.609, 7.704, 7.81], [1.66, 4.266, 11.198], [7.016, 1.873, 11.272], [1.843, 9.736, 9.605], [9.418, 9.768, 7.59], [8.927, 7.219, 11.8], [6.869, 5.672, 9.58], [3.018, 4.412, 11.948], [4.26, 5.235, 9.493], [3.86, 3.095, 8.116], [1.38, 1.75, 6.687], [6.755, 5.609, 5.235], [0.734, 2.986, 11.655], [4.969, 7.662, 9.427], [10.026, 8.776, 5.241], [5.055, 3.831, 5.976], [5.254, 6.178, 11.694], [8.275, 1.313, 10.299], [8.08, 2.36, 7.682], [5.424, 6.175, 10.11], [9.715, 5.816, 11.566], [8.589, 4.663, 15.352], [10.437, 7.407, 7.44], [6.317, 0.6, 12.003], [5.292, 5.45, 5.908], [2.692, 6.386, 6.259], [2.527, 0.664, 9.325], [8.342, 5.941, 8.868], [0.148, 6.419, 15.304], [9.335, 5.37, 10.025], [0.071, 2.704, 6.601], [8.96, 0.892, 5.624], [1.859, 4.174, 9.582], [0.877, 9.356, 10.851], [0.819, 5.669, 11.526], [3.866, 5.448, 14.988], [9.948, 10.167, 6.092], [8.339, 5.241, 7.427], [8.464, 3.611, 5.409], [7.38, 1.651, 8.951], [1.002, 9.592, 15.136], [1.654, 8.493, 11.993], [7.226, 3.064, 12.328], [4.161, 2.634, 6.594], [5.199, 0.071, 7.742], [8.218, 5.172, 5.808], [0.951, 0.298, 6.089], [2.693, 2.35, 5.922], [10.4, 7.28, 5.809], [2.547, 5.174, 7.352], [3.906, 0.121, 8.721], [10.205, 8.622, 9.94], [8.208, 7.57, 8.709], [5.4, 6.366, 7.275], [3.919, 6.022, 5.225], [6.625, 0.3, 8.45], [1.715, 1.569, 8.251], [2.646, 1.439, 10.746], [4.995, 1.237, 6.616], [9.597, 8.398, 8.44], [3.162, 4.442, 8.68], [3.12, 7.67, 7.153], [1.366, 6.71, 5.408], [9.336, 5.852, 14.581], [7.536, 4.851, 17.843], [1.759, 9.714, 22.771], [1.76, 6.217, 22.775], [4.122, 10.255, 14.264], [3.78, 4.463, 18.709], [1.757, 2.714, 22.771], [9.551, 10.431, 14.919], [2.871, 2.75, 18.672], [6.442, 9.58, 17.413], [10.228, 6.315, 18.805], [0.164, 9.691, 18.993], [5.219, 6.292, 19.021], [7.5, 10.076, 15.516], [4.164, 4.467, 20.762], [9.118, 9.362, 13.312], [9.414, 4.472, 20.76], [2.91, 7.965, 22.347], [5.323, 9.661, 19.131], [2.834, 0.939, 16.645], [9.417, 7.964, 20.762], [5.565, 0.986, 17.203], [2.906, 0.965, 22.344], [6.685, 0.967, 20.958], [1.199, 6.096, 17.07], [0.324, 9.715, 21.242], [5.575, 6.216, 21.246], [3.683, 7.984, 18.647], [1.488, 10.0, 17.175], [9.41, 0.971, 20.759], [1.439, 4.467, 20.957], [9.45, 9.719, 22.71], [9.448, 2.719, 22.711], [1.989, 8.063, 17.227], [9.452, 6.216, 22.717], [8.012, 10.016, 18.583], [5.081, 4.348, 17.188], [6.164, 6.218, 17.173], [9.397, 4.28, 18.525], [6.689, 4.468, 20.956], [5.417, 5.99, 15.25], [2.609, 6.129, 18.786], [7.558, 7.708, 17.424], [4.16, 0.966, 20.761], [7.011, 6.216, 22.774], [4.201, 9.717, 22.719], [8.28, 7.07, 14.331], [6.474, 2.898, 17.286], [8.156, 0.967, 22.343], [4.988, 8.095, 17.091], [4.201, 6.214, 22.715], [8.16, 7.966, 22.345], [1.444, 7.966, 20.955], [2.906, 4.464, 22.345], [7.008, 2.718, 22.772], [6.691, 7.965, 20.957], [5.571, 2.718, 21.245], [7.01, 9.715, 22.772], [9.446, 0.97, 18.664], [10.499, 2.645, 19.208], [5.572, 9.715, 21.246], [0.27, 4.365, 17.195], [10.178, 0.476, 16.83], [0.321, 2.717, 21.242], [5.427, 2.702, 19.142], [8.158, 4.467, 22.345], [1.435, 0.966, 20.955], [4.0, 1.108, 18.586], [0.323, 6.217, 21.246], [9.392, 1.699, 14.198], [8.14, 3.172, 14.107], [4.166, 7.972, 20.764], [4.198, 2.716, 22.714], [8.279, 2.45, 18.009], [1.966, 1.327, 13.378], [3.332, 6.726, 13.989], [3.297, 1.862, 14.807], [4.741, 4.293, 12.273], [9.119, 8.125, 18.707], [6.688, 8.468, 12.793], [6.149, 10.23, 13.906], [2.496, 8.796, 13.887], [3.106, 6.269, 12.145], [2.892, 5.415, 16.295], [6.215, 9.335, 11.03], [6.738, 2.569, 15.295], [3.937, 3.874, 14.453], [2.844, 9.905, 18.745], [5.567, 6.883, 13.398]]}, "structure_after_r2SCAN": {"cell_angstrom": [10.5, 10.5, 28.0], "elements": "O Si O Si O O O Si Si Si Si O O O O O O O Si O O O O O O O O Si Si O O O Si Si Si Si O O O O O Si O Si Si O O Si O O O Si Si Si O O Si O O O O O O O O O O Si Si O O Si O O O O Hf O Hf O Hf O O O O O O O Hf O O O O Hf O Hf Hf Hf Hf Hf O O O O O O O O Hf Hf O O O O O O O O Hf Hf O O Hf O Hf O O Hf O Hf O Hf O O Hf O Hf O Hf Hf O Hf O O O O O In Li In O In In Li O Li O O O Li", "tags": "1110001101110111100011001101110100101100111100011110000000010000010000011221121111111212211212212211222212111121112221121222222221121121221211221111111111111111", "positions_angstrom": [[9.225, 5.026, 12.899], [1.328, 1.522, 11.797], [6.112, 2.516, 9.685], [8.991, 2.382, 6.328], [5.299, 9.043, 7.227], [9.316, 6.219, 5.242], [0.358, 0.267, 11.402], [8.134, 8.08, 12.721], [4.609, 7.704, 7.81], [1.615, 4.252, 11.141], [6.75, 2.007, 11.131], [1.822, 9.718, 9.525], [9.418, 9.768, 7.59], [8.843, 7.151, 11.594], [6.877, 5.672, 9.598], [2.996, 4.367, 11.854], [4.248, 5.272, 9.465], [3.86, 3.095, 8.116], [1.38, 1.75, 6.687], [6.755, 5.609, 5.235], [0.656, 2.979, 11.528], [4.989, 7.68, 9.43], [10.026, 8.776, 5.241], [5.055, 3.831, 5.976], [5.213, 6.148, 11.676], [8.13, 1.475, 10.332], [8.08, 2.36, 7.682], [5.427, 6.173, 10.1], [9.682, 5.775, 11.458], [8.227, 4.743, 15.139], [10.437, 7.407, 7.44], [6.016, 0.74, 11.811], [5.292, 5.45, 5.908], [2.692, 6.386, 6.259], [2.515, 0.649, 9.308], [8.342, 5.941, 8.868], [-0.136, 6.477, 15.102], [9.362, 5.278, 9.933], [0.071, 2.704, 6.601], [8.96, 0.892, 5.624], [1.832, 4.182, 9.533], [0.877, 9.336, 10.784], [0.781, 5.648, 11.505], [3.752, 5.299, 14.752], [9.948, 10.167, 6.092], [8.339, 5.241, 7.427], [8.464, 3.611, 5.409], [7.326, 1.69, 8.913], [0.873, 9.503, 14.813], [1.68, 8.467, 11.88], [6.865, 3.244, 12.154], [4.161, 2.634, 6.594], [5.199, 0.071, 7.742], [8.218, 5.172, 5.808], [0.951, 0.298, 6.089], [2.693, 2.35, 5.922], [10.4, 7.28, 5.809], [2.547, 5.174, 7.352], [3.906, 0.121, 8.721], [10.201, 8.592, 9.921], [8.208, 7.57, 8.709], [5.4, 6.366, 7.275], [3.919, 6.022, 5.225], [6.625, 0.3, 8.45], [1.715, 1.569, 8.251], [2.611, 1.397, 10.746], [4.995, 1.237, 6.616], [9.597, 8.398, 8.44], [3.162, 4.442, 8.68], [3.12, 7.67, 7.153], [1.366, 6.71, 5.408], [9.063, 5.89, 14.382], [7.419, 4.74, 17.624], [1.622, 9.59, 22.335], [1.623, 6.092, 22.339], [4.037, 10.182, 14.016], [3.626, 4.416, 18.236], [1.62, 2.589, 22.336], [9.517, 10.484, 14.517], [2.798, 2.668, 18.281], [6.339, 9.468, 16.987], [10.149, 6.199, 18.405], [0.032, 9.558, 18.552], [5.082, 6.181, 18.587], [7.491, 10.046, 15.178], [4.027, 4.342, 20.326], [9.084, 9.322, 12.993], [9.277, 4.347, 20.325], [2.773, 7.84, 21.911], [5.205, 9.537, 18.694], [2.694, 0.826, 16.352], [9.28, 7.84, 20.326], [5.415, 0.842, 16.75], [2.769, 0.84, 21.908], [6.548, 0.842, 20.522], [1.072, 6.015, 16.746], [0.187, 9.59, 20.806], [5.438, 6.091, 20.81], [3.597, 7.882, 18.213], [1.359, 9.878, 16.815], [9.274, 0.846, 20.323], [1.302, 4.342, 20.521], [9.313, 9.594, 22.274], [9.311, 2.594, 22.276], [1.986, 7.956, 16.713], [9.315, 6.092, 22.281], [7.882, 9.911, 18.174], [5.037, 4.225, 16.808], [6.118, 6.078, 16.798], [9.304, 4.152, 18.098], [6.552, 4.343, 20.52], [5.302, 5.874, 14.907], [2.442, 6.08, 18.452], [7.488, 7.592, 16.993], [4.023, 0.841, 20.326], [6.874, 6.091, 22.339], [4.064, 9.592, 22.283], [8.001, 7.081, 14.018], [6.352, 2.74, 16.93], [8.019, 0.842, 21.907], [4.93, 7.972, 16.658], [4.064, 6.089, 22.279], [8.023, 7.841, 21.91], [1.307, 7.841, 20.52], [2.77, 4.339, 21.91], [6.871, 2.594, 22.337], [6.554, 7.84, 20.522], [5.434, 2.593, 20.809], [6.873, 9.59, 22.336], [9.301, 0.867, 18.231], [10.38, 2.518, 18.774], [5.435, 9.59, 20.81], [0.16, 4.278, 16.732], [10.101, 0.448, 16.434], [0.184, 2.592, 20.806], [5.354, 2.491, 18.721], [8.021, 4.342, 21.909], [1.298, 0.841, 20.519], [3.866, 0.977, 18.179], [0.186, 6.092, 20.81], [9.191, 1.747, 13.789], [7.955, 3.225, 13.827], [4.029, 7.847, 20.328], [4.061, 2.591, 22.278], [8.217, 2.352, 17.483], [1.72, 1.356, 13.335], [3.076, 6.56, 13.866], [3.264, 1.742, 14.563], [4.74, 4.187, 12.278], [9.009, 8.011, 18.28], [6.606, 8.572, 12.451], [6.069, 10.318, 13.658], [2.455, 8.62, 13.795], [3.174, 6.221, 11.993], [2.838, 5.211, 16.124], [5.904, 9.344, 10.756], [6.58, 2.419, 14.917], [3.882, 3.735, 14.231], [2.715, 9.754, 18.382], [5.772, 6.834, 13.286]]}, "run_times": ["melt and quench of 2 cells with the learned potential PET-MAD, 64 runs (160 atoms): 4,083 to 8,524 s each on 4 vCPUs (AMD EPYC).", "r²SCAN relaxation, 127 runs (160 atoms): 105 to 904 s each on 16 vCPUs (AMD EPYC, Intel Xeon).", "HSE06 single point, 4 runs (160 atoms): 442 to 1,433 s each on 16 vCPUs (AMD EPYC, Intel Xeon)."]}